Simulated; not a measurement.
{"formula": "Sr3Hf2TiO9", "space_group": "P-3m1", "property": "Seebeck coefficient against doping and temperature", "of": {"carriers": "electrons"}, "method": {"name": "Boltzmann equation at a constant relaxation time, on r²SCAN's bands with spin–orbit coupling", "program": "The DFT code and BoltzTraP2 26.3.1", "known_error": "In our only tests with gaps over 1 eV in r²SCAN, on three oxides and TiCoSb, whose gaps reach 2.2 eV, it fell short of all 14 measured coefficients, typically by a third."}, "notes": ["BoltzTraP2 interpolated the bands from 176 k-points that symmetry leaves distinct, and misses further points near the edges by about 2 meV.", "Each mass is that of one parabolic band with as many electrons and the same conductivity or Seebeck coefficient.", "The values without an axis are for grains of all orientations side by side.", "While one sign of carrier conducts, the coefficient depends on how the relaxation time changes with energy, and not on its length. The second set of values has scattering in proportion to the density of states, which in doped crystals missed measurements by more, nearly always falling short, and sometimes had the wrong sign.", "Doping only moves the Fermi level in the static crystal's bands, which is crude at 10²¹ per cm³. Phonon drag and polarons are left out, and whether the crystal can be so doped or so heated isn't calculated.", "The remaining notes are on the crystal's structure and ground state.", "In a wide-gap oxide of Ti, V, Nb, Ta, Mo or W, the gap in r²SCAN is typically 0 to 15% below the measured edge of absorption, by our tests."], "values": {"net_doping_per_cm3": [1e+18, 1e+19, 1e+20, 1e+21], "seebeck_coefficient_microvolt_per_K": {"300 K": [-591, -395, -212, -89], "600 K": [-709, -511, -317, -146], "900 K": [-763, -565, -368, -180]}, "seebeck_coefficient_with_scattering_by_density_of_states_microvolt_per_K": {"300 K": [-496, -302, -134, -38], "600 K": [-617, -420, -230, -84], "900 K": [-685, -487, -293, -121]}, "seebeck_coefficient_by_axis_microvolt_per_K": {"a": {"300 K": [-592, -396, -214, -90], "600 K": [-712, -514, -320, -149], "900 K": [-768, -570, -373, -186]}, "c": {"300 K": [-589, -393, -210, -86], "600 K": [-703, -505, -311, -137], "900 K": [-751, -553, -356, -165]}}, "conductivity_over_relaxation_time_1e18_per_ohm_m_s": {"300 K": [0.03, 0.3, 3.0, 27], "600 K": [0.027, 0.27, 2.7, 25], "900 K": [0.024, 0.24, 2.4, 22]}, "conductivity_over_relaxation_time_by_axis_1e18_per_ohm_m_s": {"a": {"300 K": [0.031, 0.31, 3.0, 28], "600 K": [0.028, 0.28, 2.8, 26], "900 K": [0.026, 0.26, 2.5, 24]}, "c": {"300 K": [0.029, 0.29, 2.8, 25], "600 K": [0.025, 0.25, 2.5, 22], "900 K": [0.021, 0.21, 2.1, 19]}}, "fermi_level_above_the_conduction_band_bottom_eV": {"300 K": [-0.1, -0.04, 0.03, 0.15], "600 K": [-0.28, -0.16, -0.03, 0.13], "900 K": [-0.48, -0.3, -0.12, 0.09]}, "conductivity_mass_in_electron_masses": {"300 K": [0.94, 0.94, 0.95, 1.0], "600 K": [1.0, 1.0, 1.0, 1.1], "900 K": [1.2, 1.2, 1.2, 1.3]}, "seebeck_mass_in_electron_masses": {"300 K": [2.1, 2.2, 2.3, 3.1], "600 K": [2.7, 2.7, 2.7, 2.9], "900 K": [2.7, 2.7, 2.7, 2.7]}, "highest_power_factor_over_relaxation_time_1e10_W_per_m_K2_s": {"300 K": 21, "600 K": 53, "900 K": 72}, "doping_at_that_power_factor_per_cm3": {"300 K": 1e+21, "600 K": 1e+21, "900 K": 1e+21}, "seebeck_coefficient_at_that_power_factor_microvolt_per_K": {"300 K": -89, "600 K": -146, "900 K": -180}, "with_a_coefficient_of_at_least_100_microvolt_per_K": {"highest_power_factor_over_relaxation_time_1e10_W_per_m_K2_s": {"300 K": 21}, "doping_at_that_power_factor_per_cm3": {"300 K": 7e+20}, "seebeck_coefficient_at_that_power_factor_microvolt_per_K": {"300 K": -101}}, "gap_of_these_bands_eV": 3.19}, "structure": {"cell": {"a": 5.72, "c": 7.015}, "sites": [["Sr", "1a", 0, 0, 0], ["Sr", "2d", "1/3", "2/3", 0.3375], ["Hf", "2d", "1/3", "2/3", 0.8277], ["Ti", "1b", 0, 0, 0.5], ["O", "3e", 0.5, 0, 0], ["O", "6i", 0.162, 0.838, 0.66]], "relaxed_in": "r²SCAN", "starting_structure": "a calculated one from the Alexandria database"}, "ground_state": {"method": "r²SCAN", "program": "dft", "energy_above_hull_meV_per_atom": 31, "magnetic_order": "none"}, "notes_on_the_results": {"notes": ["The bands have a gap of 3.19 eV, against a gap of 3.22 eV without spin–orbit coupling.", "Within 0.3 eV of their bottom, the conduction bands have minima at Γ (one valley, shared by 2 bands) and at Γ (one valley, 0.09 eV higher).", "The highest power factor is sought among the dopings of 10¹⁷ to 10²¹ per cm³ that give the coefficient the carriers' own sign, and leave the Fermi level within 0.5 eV of the gap. At 300, 600 and 900 K it is still rising at one of those limits. At 300 K its coefficient is under 100 μV/K in size, so the carriers' own conduction of heat would leave a poor thermoelectric."]}, "run_times": {"this_property": ["r²SCAN+SOC single point with band energies, 3 runs (15 atoms, 4×4×4 k-mesh): from 11 s (bands at 31 k-points) to 39 s (bands at 174 k-points) on 16 vCPUs, summing to 66 s.", "BoltzTraP2, band interpolation and Boltzmann transport (15 atoms, 15 bands, 176 irreducible k-points): 6 s on 4 vCPUs (Intel Xeon).", "BoltzTraP2, band interpolation and search for valleys (15 atoms, 15 bands, 176 irreducible k-points): 2 s on 4 vCPUs (Intel Xeon).", "Together these used 18 vCPU-minutes."]}}